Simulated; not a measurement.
{"formula": "Li3TlTiSe4", "space_group": "P-43m", "property": "orbital make-up of the electronic states", "method": {"name": "r²SCAN+rVV10, with Löwdin's projections of the states", "program": "our DFT code", "known_error": "In our tests on 61 crystals, our DFT code and VASP agreed within 0.05 eV on a centre and 1 point on a share nine times in ten, but another choice of orbitals often changes a share by 10 to 60% of itself, and typically moves a centre by 0.1 eV, or by 0.3 for an early metal's d and 0.7 for a metal's p."}, "notes": ["Our DFT code projects the states on free atoms' orbitals, made orthogonal by Löwdin's method, and our own script averages over energy, so counts and shares are approximate.", "A shell's centre is the mean energy of the middle 80% of its filled states, over all its element's atoms, and its marks are the means around their 10% and 90% points. Its count includes its share of the bonds, so a formally empty shell has one too.", "Energies are from the valence-band top, and states are counted down to −17 eV. A shell may have gaps between its marks, so its centre is a mean and needn't be a level. Weight in a distant band can pull a mark far out, and the centre too.", "The shares of the highest filled and the lowest empty state are means over any states that are degenerate with them. Those within 0.3 eV can differ, since a flatter band nearby can outweigh that state.", "The rest of the states lies in shells that aren't named, such as most elements' outer s, or in no orbital, as between the atoms. Most metals' empty p shells aren't projected on, so their neighbours' counts and shares take in part of that weight.", "These states are calculated without spin–orbit coupling, which would split Se 4p and Tl 6p.", "The remaining notes are on the crystal's structure and ground state.", "The gap in r²SCAN+rVV10 is typically 20 to 30% too narrow, by our tests."], "structure": {"cell": {"a": 6.317}, "sites": [["Li", "3c", 0, 0.5, 0.5], ["Tl", "1a", 0, 0, 0], ["Ti", "1b", 0.5, 0.5, 0.5], ["Se", "4e", 0.2834, 0.2834, 0.2834]], "relaxed_in": "r²SCAN+rVV10", "starting_structure": "a calculated one, made by putting other elements into a structure from the Materials Project or the Crystallography Open Database and relaxing it with the learned potential PET-OMat"}, "values": {"filled_shells": {"Tl 6s": {"electrons_per_atom": 1.9, "centre_eV": -3.73, "lower_mark_eV": -4.8, "upper_mark_eV": -0.2}, "Tl 6p": {"electrons_per_atom": 0.9, "centre_eV": null, "lower_mark_eV": null, "upper_mark_eV": -1.3}, "Ti 3d": {"electrons_per_atom": 2.8, "centre_eV": -1.49, "lower_mark_eV": null, "upper_mark_eV": -0.3}, "Se 4p": {"electrons_per_atom": 4.9, "centre_eV": -1.3, "lower_mark_eV": -2.4, "upper_mark_eV": -0.3}}, "shares_within_0.3_eV_of_the_valence_band_top_percent": {"Se 4p": 73, "Tl 6s": 11, "Ti 3d": 11, "the rest": 4}, "shares_within_0.3_eV_of_the_conduction_band_bottom_percent": {"Ti 3d": 68, "Se 4p": 12, "Tl 6p": 11, "the rest": 9}, "shares_of_the_highest_filled_state_percent": {"Se 4p": 99, "the rest": 1}, "shares_of_the_lowest_empty_state_percent": {"Ti 3d": 62, "Tl 6p": 16, "Se 4p": 8, "the rest": 13}}, "ground_state": {"method": "r²SCAN+rVV10", "program": "our DFT code", "energy_above_hull_meV_per_atom": 67, "magnetic_order": "none"}, "notes_on_the_results": {"notes": ["Part of Tl 6p lies far down, among the s bands, which pull its lower mark down to −11.5 eV, and can pull its centre too, which comes out at −3.30 eV, so neither is given as a value.", "Part of Ti 3d lies far down, among the s bands, which pull its lower mark down to −4.7 eV, so that isn't given as a value."]}, "run_times": {"this_property": ["Our DFT code, r²SCAN+rVV10 single point with density of states (9 atoms, 4×4×4 k-mesh, 9×9×9 k-mesh for the density of states): 11 s on 16 vCPUs (Intel Xeon)."]}}